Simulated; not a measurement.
{"formula": "Cu8AlSi2", "space_group": "Immm", "property": "optical response and colour of a metal", "method": {"name": "r²SCAN", "program": "dft", "known_error": "In our tests on 21 metals, its reflectance near 633 nm missed the measured one by 4 percentage points in the median, but by 19 to 28 in copper, TiN and AuAl₂, and in an earlier test by 38 in VN."}, "notes": ["The spectrum is that of independent particles, without local fields or spin–orbit coupling. The free electrons' damping isn't calculated, but taken as 0.1 eV. The transitions between bands are smeared by 0.1 eV, and their lifetimes, which would smooth peaks and dips, are left out.", "A reflectance is a flat surface's at normal incidence, and the colour is that of its mirror reflection in daylight. They and ε are means over polarisations. The film is free-standing and has that mean ε, and the sunlight is AM1.5G. The sphere is far smaller than the wavelength, and a value for a range is a mean over photon energy.", "r²SCAN puts the filled d bands of Cu too high, so any transitions from them begin too low, in a true metal by some tenths of an eV.", "The lowest plasmon is taken as the first energy at which ε₁ rises through zero with an ε₂ under 2, or under 5 if that zero is sharp. The strongest peak of energy loss can lie far higher. Over 8 eV ε₁ often grazes zero, so the plasmon can be many eV wide, and another zero could have counted. Its energy hasn't been tested against measurement."], "values": {"unscreened_plasma_energy_of_free_electrons_eV": 6.18, "least_unscreened_plasma_energy_over_polarisations_eV": 5.61, "polarisation_of_plasmon_and_onset": "along a", "lowest_plasmon_eV": 17.4, "interband_onset_eV": null, "reflectance_percent": {"450 nm": 52, "550 nm": 55, "633 nm": 65, "650 nm": 68}, "permittivity_at_633_nm": {"ε1": -9.2, "ε2": 12}, "interband_ε2": {"0.5 eV": 69, "0.75 eV": 42, "1 eV": 42, "1.25 eV": 32, "1.5 eV": 20, "2 eV": 11, "3 eV": 11, "5 eV": 7.1}, "plasmonic_quality_−ε1/ε2_at_633_nm": 0.8, "colour_CIELAB": {"L*": 80, "a*": 4, "b*": 5, "C*": 7}, "sunlight_absorbed_by_an_opaque_piece_percent": 31, "daylight_through_a_10_nm_film_percent": 33, "width_of_hyperbolic_range_eV": 0.0, "absorption_of_a_small_sphere_in_water_um2_per_um3": {"400 to 700 nm": 21, "700 to 1350 nm": 3.4}, "mean_interband_ε2_from_800_to_2500_nm": 39}, "structure": {"cell": {"a": 3.818, "b": 6.249, "c": 11.304}, "sites": [["Cu", "4g", 0, 0.291, 0], ["Cu", "4i", 0, 0, 0.1593], ["Cu", "8l", 0, 0.2215, 0.3425], ["Al", "2b", 0, 0.5, 0.5], ["Si", "4j", 0.5, 0, 0.3182]], "relaxed_in": "r²SCAN", "starting_structure": "a calculated one from the Alexandria database"}, "ground_state": {"method": "r²SCAN", "program": "dft", "energy_above_hull_meV_per_atom": 41, "magnetic_order": "none"}, "notes_on_the_results": {"notes": ["The free electrons' plasma energy is 6.18 eV (7.0 along a, 5.6 along b and 5.9 along c). The plasmon is given for light polarised along a, where the crystal conducts best. That polarisation's ε₁ first rises through zero at 2.95 eV, but with an ε₂ of 10 that is too damped to count as a plasmon. The lowest zero that is sharp, or has little loss, is the plasmon at 17.40 eV.", "For light polarised along a, the ε₂ of the transitions between bands is already over 1 at 0.3 eV, the lowest energy that is looked at, so no onset is given. A clear window, in which it stays under 1 just above the plasmon, is looked for only where the plasmon lies under 5 eV.", "The absorption of a small sphere of it in water has no strong, clear peak between 0.5 and 5 eV, but rises to 74 μm² per μm³ by 5 eV. The sphere's plasmon needs ε₁ near −3.5 and a small ε₂.", "From 3.64 eV to 4.28 eV, ε₁ is negative for one polarisation and positive for another, and that is the widest of several such stretches. But to count as hyperbolic it has to be larger in size than ε₂ in both, and no such range is 0.05 eV wide. Within that stretch it comes nearest at 3.84 eV, where ε is −2.8 + 12i along a, −5.5 + 9.6i along b and 1.3 + 8.5i along c."]}, "run_times": {"this_property": ["r²SCAN single point with independent-particle optics (11 atoms, 480 k-points, 240-point k-mesh for the optics, 127 bands, k·p interpolation between the k-points): 1.8 min on 4 vCPUs (AMD EPYC)."]}}